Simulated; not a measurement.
{"series": "Binding of NO₃⁻, to give M(I) with 2 × nitrate, at a net charge of −1", "what_changes": "the element M", "about": "These values are gathered from the members' own records, and the series may have further members that aren't given here. A pair of members is compared in the methods that have both. The methods disagree on it if two put it in opposite orders, each by more than any stated margin, and it's otherwise too close to tell if one is within that margin. Signs are counted likewise. A percentage is null where the mean size is within the margin. Agreement between methods doesn't show that they're right.", "quantities": [{"quantity": "log₁₀ K of binding, with 12 outer waters", "methods_and_checks": ["Single points in def2-TZVPD and SMD water, with any CCSD(T) in a local approximation (DLPNO) and near its basis limit, on B3LYP-D4's structures and vibrations of the lowest forms that a learned potential proposed, at 25 °C. Any CCSD(T) has ωB97M-V's outer waters. All methods share their arrangements, which scatter by about 6 kJ/mol a solute, so small differences between members may be chance. Against 553 binding constants that were measured, or follow from measured constants, ωB97M-V's values with 12 outer waters were 2.5 powers of ten off on average (50% of their mean size), with a mean error of +1.8. The other methods' average misses were: PBE0-D3(BJ) 3.3, r²SCAN-D4 2.9, CCSD(T) 2.5 (on 131). Between like-charged cases that differ only in the ion or the ligand, the 2741 changes were off by 67% of their measured mean size, and 92% of the 1754 of a power of ten or more had the right sign. Within one oxidation state, the 2708 changes were off by 67% of their measured mean size, and 92% of the 1736 of a power of ten or more had the right sign. The check of ωB97M-V, whose marks were 2 powers of ten, 50% and 85%, was missed."], "members": [{"member": "Cu", "note": "[Cu(NO₃)(H₂O)₃] + NO₃⁻ ⇌ [Cu(NO₃)₂(H₂O)₂]⁻ + H₂O.", "ωB97M-V": 0.2, "PBE0-D3(BJ)": 0.6, "r²SCAN-D4": 0.0, "CCSD(T)": 0.3}, {"member": "Ag", "note": "[Ag(NO₃)(H₂O)₃] + NO₃⁻ ⇌ [Ag(NO₃)₂(H₂O)₂]⁻ + H₂O.", "ωB97M-V": -1.6, "PBE0-D3(BJ)": -1.8, "r²SCAN-D4": -1.8, "CCSD(T)": -1.2}, {"member": "Au", "note": "[Au(NO₃)(H₂O)] + NO₃⁻ ⇌ [Au(NO₃)₂]⁻ + H₂O.", "ωB97M-V": -3.2, "PBE0-D3(BJ)": -4.0, "r²SCAN-D4": -3.3, "CCSD(T)": -2.3}], "agreement": {"margin": 0.5, "all methods": {"on_each_member's_sign": {"agree": 2, "disagree": 0, "too_close_to_tell": 1}, "on_each_pair's_order": {"agree": 3, "disagree": 0}}, "PBE0-D3(BJ) against ωB97M-V": {"on_each_member's_sign": {"agree": 2, "disagree": 0, "too_close_to_tell": 1}, "on_each_pair's_order": {"agree": 3, "disagree": 0}, "mean_difference": -0.2, "mean_absolute_difference_as_percent_of_the_mean_size": 28.0, "mean_absolute_difference_in_changes_between_members_as_percent_of_their_mean_size": 35.3}, "r²SCAN-D4 against ωB97M-V": {"on_each_member's_sign": {"agree": 2, "disagree": 0, "too_close_to_tell": 1}, "on_each_pair's_order": {"agree": 3, "disagree": 0}, "mean_difference": -0.167, "mean_absolute_difference_as_percent_of_the_mean_size": 10.0, "mean_absolute_difference_in_changes_between_members_as_percent_of_their_mean_size": 2.9}, "CCSD(T) against ωB97M-V": {"on_each_member's_sign": {"agree": 2, "disagree": 0, "too_close_to_tell": 1}, "on_each_pair's_order": {"agree": 3, "disagree": 0}, "mean_difference": 0.467, "mean_absolute_difference_as_percent_of_the_mean_size": 28.0, "mean_absolute_difference_in_changes_between_members_as_percent_of_their_mean_size": 23.5}}}, {"quantity": "log₁₀ K of binding, with no outer waters", "methods_and_checks": ["Single points in def2-TZVPD and SMD water, with any CCSD(T) in a local approximation (DLPNO) and near its basis limit, on B3LYP-D4's structures and vibrations of the lowest forms that a learned potential proposed, at 25 °C. Each species' form was chosen by ωB97M-V, allowing for outer waters, and so needn't be its lowest without them, or in another method. Against 553 binding constants that were measured, or follow from measured constants, ωB97M-V's values with no outer waters were 9.3 powers of ten off on average (185% of their mean size), with a mean error of +9.3. The other methods' average misses were: PBE0-D3(BJ) 10.0, r²SCAN-D4 10.1, LC-ωPBE-D3(BJ) 10.4, CCSD(T) 9.1 (on 188). Between like-charged cases that differ only in the ion or the ligand, the 2741 changes were off by 121% of their measured mean size, and 93% of the 1754 of a power of ten or more had the right sign. Within one oxidation state, the 2708 changes were off by 120% of their measured mean size, and 93% of the 1736 of a power of ten or more had the right sign. The check of ωB97M-V, whose marks were 2 powers of ten, 50% and 85%, was missed."], "members": [{"member": "Cu", "note": "[Cu(NO₃)(H₂O)₃] + NO₃⁻ ⇌ [Cu(NO₃)₂(H₂O)₂]⁻ + H₂O.", "ωB97M-V": 0.0, "PBE0-D3(BJ)": 0.3, "r²SCAN-D4": 1.7, "LC-ωPBE-D3(BJ)": -0.3, "CCSD(T)": 0.1}, {"member": "Ag", "note": "[Ag(NO₃)(H₂O)₃] + NO₃⁻ ⇌ [Ag(NO₃)₂(H₂O)₂]⁻ + H₂O.", "ωB97M-V": -1.1, "PBE0-D3(BJ)": -0.7, "r²SCAN-D4": -0.1, "LC-ωPBE-D3(BJ)": -1.3, "CCSD(T)": -0.7}, {"member": "Au", "note": "[Au(NO₃)(H₂O)] + NO₃⁻ ⇌ [Au(NO₃)₂]⁻ + H₂O.", "ωB97M-V": 1.1, "PBE0-D3(BJ)": 1.4, "r²SCAN-D4": 2.8, "LC-ωPBE-D3(BJ)": 0.9, "CCSD(T)": 2.0}], "agreement": {"margin": 0.5, "all methods": {"on_each_member's_sign": {"agree": 1, "disagree": 0, "too_close_to_tell": 2}, "on_each_pair's_order": {"agree": 3, "disagree": 0}}, "PBE0-D3(BJ) against ωB97M-V": {"on_each_member's_sign": {"agree": 2, "disagree": 0, "too_close_to_tell": 1}, "on_each_pair's_order": {"agree": 3, "disagree": 0}, "mean_difference": 0.333, "mean_absolute_difference_as_percent_of_the_mean_size": 45.5, "mean_absolute_difference_in_changes_between_members_as_percent_of_their_mean_size": 4.5}, "r²SCAN-D4 against ωB97M-V": {"on_each_member's_sign": {"agree": 1, "disagree": 0, "too_close_to_tell": 2}, "on_each_pair's_order": {"agree": 3, "disagree": 0}, "mean_difference": 1.47, "mean_absolute_difference_as_percent_of_the_mean_size": 200.0, "mean_absolute_difference_in_changes_between_members_as_percent_of_their_mean_size": 31.8}, "LC-ωPBE-D3(BJ) against ωB97M-V": {"on_each_member's_sign": {"agree": 2, "disagree": 0, "too_close_to_tell": 1}, "on_each_pair's_order": {"agree": 3, "disagree": 0}, "mean_difference": -0.233, "mean_absolute_difference_as_percent_of_the_mean_size": 31.8, "mean_absolute_difference_in_changes_between_members_as_percent_of_their_mean_size": 4.5}, "CCSD(T) against ωB97M-V": {"on_each_member's_sign": {"agree": 2, "disagree": 0, "too_close_to_tell": 1}, "on_each_pair's_order": {"agree": 3, "disagree": 0}, "mean_difference": 0.467, "mean_absolute_difference_as_percent_of_the_mean_size": 63.6, "mean_absolute_difference_in_changes_between_members_as_percent_of_their_mean_size": 36.4}}}, {"quantity": "the product's shortest bond from the centre to that ligand, in Å", "methods_and_checks": ["B3LYP-D4 in C-PCM water, with no outer waters. Each species' form was chosen by ωB97M-V, allowing for outer waters, and so needn't be its lowest without them, or in another method."], "members": [{"member": "Cu", "note": "In [Cu(NO₃)₂(H₂O)₂]⁻.", "B3LYP-D4": 2.113}, {"member": "Ag", "note": "In [Ag(NO₃)₂(H₂O)₂]⁻.", "B3LYP-D4": 2.58}, {"member": "Au", "note": "In [Au(NO₃)₂]⁻.", "B3LYP-D4": 2.052}]}]}